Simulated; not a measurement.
{"molecule": "TiCl2(NEt2)", "what": "How dichloro(diethylamido)titanium ionises, takes up an electron and breaks into ions, in the gas", "formula": "C4H10Cl2NTi", "ligands": {"NEt2": "diethylamido"}, "about": "Each species is calculated as one molecule in vacuum, in its lowest form found. Molecules are chosen to fill series, and some have never been made.", "series": ["The ions of MCl2(NEt2), in the gas", "The ions of TiCl2X, in the gas", "The ions of TiClₙ(NEt2), in the gas", "The ions of TiCl₃₋ₙ(NEt2)ₙ, in the gas", "Ions by the loss of Cl from MCl2(NEt2), in the gas", "Ions by the loss of Cl from TiCl2X, in the gas", "Ions by the loss of NEt2 from MCl2(NEt2), in the gas", "Ions by the loss of X from TiCl2X, in the gas", "Ions by the loss of NEt2 from TiClₙ(NEt2), in the gas"], "method": {"program": "PySCF 2.15.1, with density fitting. Our own code converges most of its orbitals, by direct minimisation, moves the atoms, and does some of its sums in a faster order.", "structures": "Relaxed in ωB97X-D3(BJ) and def2-TZVP (def2-SVP on C and H past 12 atoms), with core potentials beyond Kr, and with diffuse s and p functions for an anion. Differences of its forces gave the harmonic vibrations. Hirshfeld's charges and spins rest on spherical, spin-restricted Hartree–Fock atoms in their ground configurations, with fractional fillings.", "search": "A neutral's shapes, conformers and spins were searched with the learned potential OrbMol-v2, and then with DFT. Each ion was relaxed in its likely spins, first in def2-SVP, from the neutral's structure, from forms that the potential proposed and, with up to 8 atoms, from stretched and bent ones. It's the lowest form that any start reached, even if its bonds changed. Other isomers weren't searched for, and may lie lower. For TiCl2(NEt2)⁺, a low form with other bonds that the search had passed over was then tried in ωB97M-V. Whatever its spin, such a further form is given only if, with the shared terms, it's over 0.05 eV below the first in ωB97M-V, and below it in another functional too.", "energies": "Differences of single points on those structures, with all electrons and scalar relativity (X2C), in x2c-TZVPPall with diffuse s, p and d functions (on H, x2c-TZVPall with a diffuse s). Each electronic state is the lowest found in ωB97X-D3(BJ), and the other methods start from it. Open shells are unrestricted, and so is a singlet where that was found to lower it. The main method is ωB97M-V, whose VV10 term is added after convergence, and B2GP-PLYP is a double hybrid. Each species has the spin that is lowest in ωB97M-V, unless all three other functionals put another lower. PBE0, and r²SCAN more so, tend to spread a hole or an extra electron too widely, which makes such ions too stable. An anion counts only if it holds its electron, in ωB97M-V and at its own structure, since the energy of one that doesn't depends on the basis.", "shared_terms": "Every method's value includes the same spin–orbit shift, from two-component X2C with Boettger's screening, in a split-valence basis, with 30% exact and 70% non-collinear Slater exchange, whose spin part is scaled where a transition metal's spin would otherwise change. In tests that scaling itself lowered a state by up to 0.14 eV (2% of an ionisation energy), and which states had it isn't recorded. The shift can also miss much of a degenerate level's lowering, which matters most in small radicals of heavy metals. Adiabatic values and thresholds are for 0 K, with the same unscaled zero-point energies. Vertical ones have none. An affinity is positive where the anion lies below the neutral.", "neutrals_whose_search_was_refined_in_PBE0-D3(BJ)_in_dft": ["TiCl2(NEt2)", "TiCl2", "NEt2"]}, "checks_against_measurements": ["On 24 measured vertical ionisation energies of transition metals' compounds (d⁰ and d¹⁰ halides and oxides, metallocenes and two carbonyls), ωB97M-V is off by a mean of 0.22 eV (2.3%), which passes the limit of 5% that was set beforehand, as do its trends. It had no case like this one, so this counts as unchecked.", "On 23 measured adiabatic ionisation energies of transition metals' compounds (small oxides, carbonyls, Cp compounds and three monofluorides), ωB97M-V is off by a mean of 0.22 eV (2.9%), which passes the limit of 5% that was set beforehand, as do its trends. It had no case like this one, so this counts as unchecked.", "On 36 measured adiabatic electron affinities of transition metals' compounds (mostly oxides and carbonyls, with only two halides), ωB97M-V is off by a mean of 0.20 eV (9.8%), which passes the limit of 12% that was set beforehand, as do its trends. It had no case like this one, so this counts as unchecked.", "On 14 measured vertical detachment energies (two thirds of them of metal halides' closed-shell anions), ωB97M-V is off by a mean of 0.13 eV (2.7%), but that is too few to judge. It gave no value for 1 more. Its mean signed error is -2.0%, and its largest is 0.22 eV. Its differences between related molecules are 17% off, and 5 of the 5 that are clearly not zero have the right sign. The other methods' mean errors are PBE0-D3(BJ) 11.1% on 14, r²SCAN-D4 15.0% on 14, B2GP-PLYP-D3(BJ) 5.4% on 14, CCSD(T) 1.2% on 14.", "On 16 measured thresholds of dissociative ionisation (of halomethanes, three hydrides and three carbonyls), ωB97M-V is off by a mean of 0.25 eV (2.1%), which passes the limit of 3% that was set beforehand, as do its trends. It had no case like this one, so this counts as unchecked.", "Vertical affinities and the other thresholds have no check of their own."], "check_of_the_search": "120 of these molecules, of up to 25 atoms, were drawn at random and calculated again from other starts, with twice the search. Of 63 main-group ones, 59 kept their ionisation energies and adiabatic affinity within 0.05 eV (about 0.5% of an ionisation energy), and in 1 a value changed by over 0.2 eV or only one search found the ion. Of 57 with a transition metal, 54 kept their ionisation energies and adiabatic affinity within 0.05 eV (about 0.5% of an ionisation energy), and in none a value changed by over 0.2 eV or only one search found the ion.", "check_in_a_second_code": "Psi4 1.11 repeated ωB97M-V's single points for 56 small molecules drawn at random, from its own first guess and with no search for the electronic state. Of 99 adiabatic ionisation energies and affinities, 88 agree within 0.02 eV (about 0.2% of an ionisation energy, or 1% of an affinity), and 9 differ by over 0.1 eV. In 8 of those Psi4's total energies are the higher, as they would be if it stopped in a higher state. The median difference is 0.3 meV. ", "doubts": ["Some of these results are doubtful; see the notes after them."], "ionisation": {"vertical_ionisation_energy": {"eV": {"ωB97M-V": 7.83, "PBE0-D3(BJ)": 7.63, "r²SCAN-D4": 7.33, "B2GP-PLYP-D3(BJ)": 7.29}, "agreement": "They agree on its sign, and span 0.54 eV (7% of ωB97M-V's).", "of_which_eV": {"spin–orbit": 0.0}}, "adiabatic_ionisation_energy": {"the_ion_is": "rearranged", "eV": {"ωB97M-V": 7.43, "PBE0-D3(BJ)": 7.22, "r²SCAN-D4": 7.0, "B2GP-PLYP-D3(BJ)": 7.0}, "agreement": "They agree on its sign, and span 0.43 eV (6% of ωB97M-V's).", "of_which_eV": {"zero-point": 0.01, "spin–orbit": 0.0}}, "the_ion's_relaxation_from_the_neutral's_structure_in_ωB97M-V_eV": -0.4, "the_orbital_that_is_emptied_in_ωB97M-V": {"percent_on": {"Ti 3d": 80, "Ti 4s": 11, "beyond the free atoms' filled and partly filled shells": 5}, "rms_radius_Å": 1.2, "without_that_electron_it_is_a": "singlet"}, "notes": ["TiCl2(NEt2)⁺ has 2 new Ti–C contacts at a bonding distance (2.31, 2.44 Å).", "A spectrum is unlikely to show the adiabatic value, since that form is so unlike the neutral, and a barrier may lie between them.", "In the search's def2-SVP, the lowest form with the neutral's bonds is a singlet 0.3 eV higher, which may not be a minimum."]}, "attachment": {"vertical_electron_affinity": {"eV": {"ωB97M-V": 0.79, "PBE0-D3(BJ)": 0.77, "r²SCAN-D4": 0.63, "B2GP-PLYP-D3(BJ)": 0.66}, "agreement": "They agree on its sign, and span 0.16 eV (20% of ωB97M-V's).", "of_which_eV": {"spin–orbit": 0.0}}, "adiabatic_electron_affinity": {"eV": {"ωB97M-V": 1.36, "PBE0-D3(BJ)": 1.24, "r²SCAN-D4": 1.09, "B2GP-PLYP-D3(BJ)": 1.13}, "agreement": "They agree on its sign, and span 0.27 eV (20% of ωB97M-V's).", "of_which_eV": {"zero-point": 0.08, "spin–orbit": 0.0}}, "anion's_vertical_detachment_energy": {"eV": {"ωB97M-V": 1.78, "PBE0-D3(BJ)": 1.7, "r²SCAN-D4": 1.54, "B2GP-PLYP-D3(BJ)": 1.58}, "agreement": "They agree on its sign, and span 0.24 eV (13% of ωB97M-V's).", "of_which_eV": {"spin–orbit": 0.0}}, "the_ion's_relaxation_from_the_neutral's_structure_in_ωB97M-V_eV": -0.49, "the_extra_electron's_orbital_in_the_relaxed_anion_in_ωB97M-V": {"percent_on": {"Ti 3d": 91, "beyond the free atoms' filled and partly filled shells": 4}, "rms_radius_Å": 1.2, "without_that_electron_it_is_a": "doublet"}}, "breaking": {"a_threshold_is": "The least energy that an electron has to bring, for two parts at rest in their lowest forms. An ion can appear later than that, since no barrier or rate of breaking is calculated, and attachment happens only at the molecule's resonances, which aren't calculated either. A negative threshold means that the step gives out energy. To break a bond into neutrals or an ion pair, an electron usually has to excite the molecule first, which can take several eV more than the energy given. Only the breaks that are listed were calculated, and another, such as one within a ligand or the loss of H2 or HX, may need less.", "breaks": [{"parts": [{"species": "TiCl(NEt2)", "name": "chloro(diethylamido)titanium", "in_ωB97M-V_eV": {"adiabatic ionisation energy": 6.32}, "notes": ["TiCl(NEt2) has 1 further Ti–C contact at a bonding distance (2.62 Å).", "TiCl(NEt2)⁻ has 1 stretched or broken Ti–C bond (3.40 Å).", "In the search's def2-SVP, the lowest form with the neutral's bonds is a quartet 0.1 eV higher, which may not be a minimum."]}, {"species": "Cl", "name": "chlorine atom", "spins": {"Cl": "doublet", "Cl⁺": "triplet", "Cl⁻": "singlet"}, "in_ωB97M-V_eV": {"adiabatic ionisation energy": 12.99, "adiabatic electron affinity": 3.59}}], "thresholds": [{"bond dissociation energy at 0 K": "TiCl2(NEt2) → TiCl(NEt2) + Cl", "eV": {"ωB97M-V": 4.75, "PBE0-D3(BJ)": 4.76, "r²SCAN-D4": 4.91, "B2GP-PLYP-D3(BJ)": 4.88}, "agreement": "They agree on its sign, and span 0.16 eV (3% of ωB97M-V's).", "of_which_eV": {"zero-point": -0.07, "spin–orbit": -0.04}}, {"dissociative ionisation": "e⁻ + TiCl2(NEt2) → TiCl(NEt2)⁺ + Cl + 2 e⁻", "eV": {"ωB97M-V": 11.07, "PBE0-D3(BJ)": 11.02, "r²SCAN-D4": 11.1, "B2GP-PLYP-D3(BJ)": 11.06}, "agreement": "They agree on its sign, and span 0.08 eV (1% of ωB97M-V's).", "of_which_eV": {"zero-point": -0.05, "spin–orbit": -0.04}, "dissociation_energy_of_TiCl2(NEt2)⁺_into_these_in_ωB97M-V_eV": 3.64}, {"dissociative ionisation": "e⁻ + TiCl2(NEt2) → TiCl(NEt2) + Cl⁺ + 2 e⁻", "eV": {"ωB97M-V": 17.74, "PBE0-D3(BJ)": 17.73, "r²SCAN-D4": 17.94, "B2GP-PLYP-D3(BJ)": 17.77}, "agreement": "They agree on its sign, and span 0.21 eV (1% of ωB97M-V's).", "of_which_eV": {"zero-point": -0.07, "spin–orbit": -0.01}, "dissociation_energy_of_TiCl2(NEt2)⁺_into_these_in_ωB97M-V_eV": 10.3}, {"dissociative attachment": "e⁻ + TiCl2(NEt2) → TiCl(NEt2)⁻ (rearranged) + Cl", "eV": {"ωB97M-V": 4.08, "PBE0-D3(BJ)": 4.26, "r²SCAN-D4": 4.39, "B2GP-PLYP-D3(BJ)": 4.44}, "agreement": "They agree on its sign, and span 0.36 eV (9% of ωB97M-V's).", "of_which_eV": {"zero-point": -0.11, "spin–orbit": -0.04}, "dissociation_energy_of_TiCl2(NEt2)⁻_into_these_in_ωB97M-V_eV": 5.44}, {"dissociative attachment": "e⁻ + TiCl2(NEt2) → TiCl(NEt2) + Cl⁻", "eV": {"ωB97M-V": 1.16, "PBE0-D3(BJ)": 1.24, "r²SCAN-D4": 1.34, "B2GP-PLYP-D3(BJ)": 1.37}, "agreement": "They agree on its sign, and span 0.21 eV (18% of ωB97M-V's).", "of_which_eV": {"zero-point": -0.07, "spin–orbit": 0.0}, "dissociation_energy_of_TiCl2(NEt2)⁻_into_these_in_ωB97M-V_eV": 2.52}, {"ion pair": "e⁻ + TiCl2(NEt2) → TiCl(NEt2)⁺ + Cl⁻ + e⁻", "eV": {"ωB97M-V": 7.49, "PBE0-D3(BJ)": 7.5, "r²SCAN-D4": 7.53, "B2GP-PLYP-D3(BJ)": 7.55}, "agreement": "They agree on its sign, and span 0.06 eV (1% of ωB97M-V's).", "of_which_eV": {"zero-point": -0.05, "spin–orbit": 0.0}}]}, {"parts": [{"species": "TiCl2", "name": "titanium dichloride", "spins": {"TiCl2": "triplet"}, "notes": ["Its ions weren't calculated here."]}, {"species": "NEt2", "name": "diethylaminyl radical", "spins": {"NEt2": "doublet", "NEt2⁺": "singlet", "NEt2⁻": "singlet"}, "in_ωB97M-V_eV": {"adiabatic ionisation energy, to NEt2⁺ (rearranged)": 5.09, "adiabatic electron affinity": 0.66}, "notes": ["NEt2⁺ has 1 stretched or broken C–H bond (1.97 Å) and 1 new N–H contact at a bonding distance (1.02 Å).", "In the search's def2-SVP, the lowest form with the neutral's bonds is a triplet 3.6 eV higher, which may not be a minimum."]}], "thresholds": [{"bond dissociation energy at 0 K": "TiCl2(NEt2) → TiCl2 + NEt2", "eV": {"ωB97M-V": 3.3, "PBE0-D3(BJ)": 3.35, "r²SCAN-D4": 3.45, "B2GP-PLYP-D3(BJ)": 3.52}, "agreement": "They agree on its sign, and span 0.22 eV (7% of ωB97M-V's).", "of_which_eV": {"zero-point": -0.14, "spin–orbit": 0.0}}, {"dissociative ionisation": "e⁻ + TiCl2(NEt2) → TiCl2 + NEt2⁺ (rearranged) + 2 e⁻", "eV": {"ωB97M-V": 8.39, "PBE0-D3(BJ)": 8.52, "r²SCAN-D4": 8.71, "B2GP-PLYP-D3(BJ)": 8.58}, "agreement": "They agree on its sign, and span 0.32 eV (4% of ωB97M-V's).", "of_which_eV": {"zero-point": -0.02, "spin–orbit": 0.0}, "dissociation_energy_of_TiCl2(NEt2)⁺_into_these_in_ωB97M-V_eV": 0.96}, {"dissociative attachment": "e⁻ + TiCl2(NEt2) → TiCl2 + NEt2⁻", "eV": {"ωB97M-V": 2.64, "PBE0-D3(BJ)": 2.77, "r²SCAN-D4": 2.85, "B2GP-PLYP-D3(BJ)": 2.85}, "agreement": "They agree on its sign, and span 0.21 eV (8% of ωB97M-V's).", "of_which_eV": {"zero-point": -0.22, "spin–orbit": 0.0}, "dissociation_energy_of_TiCl2(NEt2)⁻_into_these_in_ωB97M-V_eV": 4.0}]}], "notes": ["Some or all of the channels that give an ion of TiCl2 are missing here, and they may need much less than those given."]}, "structures": [{"species": "TiCl2(NEt2)", "spin": "doublet", "⟨S²⟩_in_ωB97M-V": 0.75, "in_ωB97X-D3(BJ)": {"parts": [{"part": "Ti", "count": 1, "Hirshfeld_charge_e": 0.46, "Hirshfeld_spin": 1.0}, {"part": "Cl", "count": 2, "distances_Å": {"Ti–Cl": 2.235}, "Hirshfeld_charge_e": -0.23, "Hirshfeld_spin": 0.01}, {"part": "NEt2", "count": 1, "distances_Å": {"Ti–N": 1.852}, "Hirshfeld_charge_e": -0.01, "Hirshfeld_spin": -0.02}], "angles_degrees": {"Cl–Ti–Cl": [123], "Cl–Ti–N": [118]}, "zero_point_energy_eV": 3.877, "atoms_Å": "Ti 0.000 0.000 0.000; Cl -1.506 0.432 1.593; Cl 1.139 1.600 -1.066; C 2.428 -2.910 -1.161; C 1.193 -2.117 -1.580; N 0.313 -1.765 -0.464; C -0.313 -2.869 0.267; C -1.266 -3.705 -0.585; H 2.997 -2.364 -0.392; H 2.165 -3.899 -0.757; H 3.087 -3.071 -2.029; H 1.510 -1.178 -2.063; H 0.622 -2.674 -2.344; H 0.468 -3.513 0.710; H -0.868 -2.436 1.115; H -1.762 -4.465 0.037; H -2.042 -3.067 -1.036; H -0.739 -4.232 -1.396"}}, {"species": "TiCl2(NEt2)⁺", "spin": "singlet", "spins_relaxed": ["singlet", "triplet"], "starts_relaxed": {"by the learned potential": 60, "by DFT": 4}, "in_ωB97X-D3(BJ)": {"parts": [{"part": "Ti", "count": 1, "Hirshfeld_charge_e": 0.59}, {"part": "Cl", "count": 1, "distances_Å": {"Ti–Cl": 2.157}, "Hirshfeld_charge_e": -0.08}, {"part": "Cl", "count": 1, "distances_Å": {"Ti–Cl": 2.143}, "Hirshfeld_charge_e": -0.05}, {"part": "NEt2", "count": 1, "distances_Å": {"Ti–N": 1.761}, "Hirshfeld_charge_e": 0.54}], "angles_degrees": {"Cl–Ti–Cl": [115], "Cl–Ti–N": [108, 110]}, "zero_point_energy_eV": 3.885, "atoms_Å": "Ti 0.000 0.000 0.000; Cl -1.688 -0.138 -1.337; Cl -0.355 1.110 1.798; C 1.907 -0.359 -1.247; C 1.576 -1.751 -0.643; N 0.529 -1.635 0.389; C 0.194 -2.777 1.241; C -0.442 -3.916 0.454; H 1.121 0.063 -1.921; H 2.226 0.383 -0.477; H 2.775 -0.436 -1.915; H 1.277 -2.444 -1.444; H 2.491 -2.120 -0.155; H 1.121 -3.099 1.745; H -0.488 -2.402 2.017; H -0.729 -4.720 1.147; H -1.347 -3.576 -0.071; H 0.254 -4.348 -0.282"}}, {"species": "TiCl2(NEt2)⁻", "spin": "triplet", "⟨S²⟩_in_ωB97M-V": 2.0, "spins_relaxed": ["singlet", "triplet"], "electronic_energies_of_other_low_spins_over_this_one_eV": {"singlet": {"ωB97M-V": 0.23, "PBE0-D3(BJ)": 0.3, "r²SCAN-D4": 0.24, "B2GP-PLYP-D3(BJ)": 0.3, "note": "This is a mixture of spins (⟨S²⟩ is 0.77 in ωB97M-V), so the pure singlet's gap may differ much."}}, "starts_relaxed": {"by the learned potential": 60, "by DFT": 6}, "in_ωB97X-D3(BJ)": {"parts": [{"part": "Ti", "count": 1, "Hirshfeld_charge_e": 0.18, "Hirshfeld_spin": 1.82}, {"part": "Cl", "count": 2, "distances_Å": {"Ti–Cl": 2.377}, "Hirshfeld_charge_e": -0.41, "Hirshfeld_spin": 0.04}, {"part": "NEt2", "count": 1, "distances_Å": {"Ti–N": 1.997}, "Hirshfeld_charge_e": -0.36, "Hirshfeld_spin": 0.12}], "angles_degrees": {"Cl–Ti–Cl": [129], "Cl–Ti–N": [115, 116]}, "zero_point_energy_eV": 3.8, "atoms_Å": "Ti 0.000 0.000 0.000; Cl -0.519 1.077 -2.054; Cl -1.400 -0.412 1.873; C 2.622 1.679 0.403; C 3.022 0.207 0.344; N 1.880 -0.653 0.162; C 2.271 -2.039 0.101; C 1.070 -2.960 -0.097; H 3.504 2.331 0.521; H 1.945 1.865 1.254; H 2.097 1.977 -0.520; H 3.580 -0.053 1.276; H 3.761 0.073 -0.483; H 2.804 -2.346 1.033; H 3.001 -2.217 -0.724; H 0.556 -2.731 -1.046; H 0.342 -2.833 0.722; H 1.375 -4.020 -0.122"}}], "notes_on_the_results": {"doubts": ["In the reference determinant of B2GP-PLYP-D3(BJ), TiCl(NEt2)⁻ is a mixture of spins (⟨S²⟩ is 1.42, against 0.75 for a pure doublet), which makes B2GP-PLYP-D3(BJ) less sure."]}, "run_times": ["ωB97X-D3(BJ) relaxations of a neutral species, with its vibrations, and its single points in four functionals and with spin–orbit coupling, and its ions at that structure, its Hartree–Fock orbitals and its dipole in small fields, in PySCF, 2 runs (17 to 18 atoms): 2,848 to 2,902 s each on 8 vCPUs (AMD EPYC, Intel Xeon).", "search over the ions' shapes, conformers and spins, with the learned potential OrbMol-v2, 3 runs (15 to 18 atoms): 101 to 168 s each on 4 vCPUs (AMD EPYC).", "ωB97X-D3(BJ) relaxations of a cation, with its vibrations, and its single points in four functionals and with spin–orbit coupling, in PySCF, 2 runs (17 to 18 atoms): 1,233 to 1,716 s each on 8 vCPUs (AMD EPYC).", "ωB97X-D3(BJ) relaxations of an anion, with its vibrations, and its single points in four functionals and with spin–orbit coupling, in PySCF, 2 runs (17 to 18 atoms): 3,350 to 3,708 s each on 8 vCPUs (AMD EPYC).", "ωB97X-D3(BJ) relaxations of a cation, with a single point in ωB97M-V, in PySCF (18 atoms): 65 s on 8 vCPUs (AMD EPYC).", "search over shapes, conformers and spins, with the learned potential OrbMol-v2 (17 atoms): 115 s on 4 vCPUs (AMD EPYC).", "ωB97X-D3(BJ) relaxations of a neutral species, with its vibrations, and its single points in four functionals and with spin–orbit coupling, and its ions at that structure, its Hartree–Fock orbitals and its dipole in small fields, in PySCF, 2 runs (1 to 15 atoms): 20 to 705 s each on 4 vCPUs (AMD EPYC).", "ωB97X-D3(BJ) relaxations of a cation, with its vibrations, and its single points in four functionals and with spin–orbit coupling, in PySCF, 2 runs (1 to 15 atoms): 14 to 371 s each on 4 vCPUs (AMD EPYC).", "ωB97X-D3(BJ) relaxations of an anion, with its vibrations, and its single points in four functionals and with spin–orbit coupling, in PySCF, 2 runs (1 to 15 atoms): 13 to 432 s each on 4 vCPUs (AMD EPYC).", "ωB97X-D3(BJ) relaxations of a neutral species, with its vibrations, and its single points in four functionals and with spin–orbit coupling, in PySCF (3 atoms): 227 s on 4 vCPUs (AMD EPYC)."]}